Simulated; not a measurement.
{"formula": "Ta2Ni21B6", "space_group": "Fm-3m", "property": "dilute substitutional solute", "of": {"solute": "Al"}, "method": {"name": "r²SCAN supercell, relaxed in a fixed cell and corrected for its strain", "program": "dft", "known_error": "In pure non-magnetic metals, plain r²SCAN missed 22 measured heats of solution by 0.13 eV on average and up to 0.5, 32 changes of volume by 0.6 Å³ and up to 3.8, with transition metals' the worst, and 18 bindings with a vacancy by 0.07 eV and up to 0.2, and all three heats at saturation were 0.3 to 0.7 eV too high; no compound was checked."}, "notes": ["One atom of Al took the place of one of Ta or Ni or B in a supercell of 116 atoms that repeats every 10.4 Å, and the atoms were relaxed in the fixed cell. Each of five unlike sites was calculated.", "An element's sites are numbered in the order in which the structure lists them.", "The values leave out spin–orbit coupling."], "values": {"replaces": "Ta", "heat_of_solution_from_its_element_eV": -1.95, "chemical_potential_of_the_replaced_atom_for_that_heat_from_its_element_eV": -1.81, "heat_of_solution_at_saturation_eV": 0.03, "change_of_volume_Å3_per_solute_atom": -2.5}, "structure": {"cell": {"a": 10.424}, "sites": [["Ta", "8c", 0.25, 0.25, 0.25], ["Ni", "4a", 0, 0, 0], ["Ni", "32f", 0.3841, 0.3841, 0.3841], ["Ni", "48h", 0, 0.1703, 0.1703], ["B", "24e", 0.2679, 0, 0]], "relaxed_in": "r²SCAN", "starting_structure": "a calculated one from the Materials Project"}, "ground_state": {"method": "r²SCAN", "program": "dft", "energy_above_hull_meV_per_atom": 0, "magnetic_order": "none"}, "notes_on_the_results": {"notes": ["Its heat of solution on Ta is −1.95 eV, counted from fcc Al (space group Fm-3m), so dissolving it gives off heat. That is for the growth of the host that favours the solute most, with a chemical potential, counted from the element at 0 K, of −1.81 eV for Ta, in equilibrium with elemental Ni and solid Ni₃B from the Materials Project. The heat would be −1.60 eV on Ni1, −0.88 eV on Ni3, 0.18 eV on Ni2 and 0.53 eV on B, in the growth that favours each. So those differences needn't be site preferences. The Al prefers the site of Ta to that of Ni1 by 0.44 eV where the host is grown poorest in Ta, and the site of Ta to that of Ni1 by 0.21 eV where it is poorest in Ni or B. At saturation the heat on Ta is 0.03 eV, with chemical potentials, counted from the elements at 0 K, of −1.83 eV for Al and −1.67 eV for Ta, in equilibrium with solid Ni₂₁Al₂B₆ from the Materials Project. With little or no cost even then, it may dissolve far beyond the dilute limit, or form a compound that isn't listed.", "With the Al on Ta, relaxing moves the nearest atoms: 16 Ni by under 0.01 Å on average. The Al stays on the site, and as nearest neighbours has 16 Ni at 2.38 to 2.87 Å. By the cell's stress and the host's bulk modulus, each atom of Al would shrink the crystal by 2.5 Å³, or 26% of a mean atom's volume. This state has no moments, and no run started with one on the solute.", "On Ni1 the Al would change the volume by +2.0 Å³, and has 12 Ni at 2.53 Å and 6 B at 2.80 Å. On Ni3 it would change the volume by +2.8 Å³, and has 2 B at 2.20 Å and 10 Ni at 2.33 to 2.60 Å. On Ni2 it would change the volume by +3.8 Å³, and has 3 B at 2.25 Å, 9 Ni at 2.41 to 2.56 Å and 1 Ta at 2.62 Å. On B it would change the volume by +10.7 Å³, and has 8 Ni at 2.19 to 2.27 Å.", "No site between the atoms was calculated. Each cell was relaxed again after the Al had been pushed 0.3 Å off its place, so that no symmetry could hold it. That gained no more than 0.02 eV. A lower form may still have been missed. Zero-point motion and the entropy of vibrations are left out."]}, "run_times": {"this_property": ["Choice of a supercell, 2 runs: 1 to 2 s each on 16 vCPUs (AMD EPYC).", "r²SCAN single point, 13 runs: from 10 s (29 atoms, 8×8×8 k-mesh) to 7.2 min (116 atoms, 128 k-points) on 16 vCPUs, summing to 42 min.", "r²SCAN relaxation in a fixed cell, 15 runs (116 atoms, 3×3×3 k-mesh): from 26 s (4 steps) to 13 min (5 steps) on 16 vCPUs, summing to 72 min.", "Together these used 30 vCPU-hours.", "Its runs, timed or not, include those on the perfect crystal, but not any shared ones behind its elements' energies and its competing phases."]}}